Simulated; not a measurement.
{"formula": "Y2Co3Ge", "space_group": "P6_3/mmc", "property": "relaxed structure and formation energy", "method": {"name": "r²SCAN", "program": "dft", "known_error": "On magnetic metals in our tests, it missed measured formation enthalpies by 0.08 eV per atom and volumes by 2% on average. Its competing phases and elements may have used any of our builds. Put on one zero, their energies agreed within 0.13 meV per atom in nine of ten, but about one magnetic run in fifty ended in another state."}, "notes": ["A learned potential took the relaxation's first steps, and DFT finished it. No distortion of lower symmetry was looked for, except any that an order of spins or orbitals brings, so the crystal may be unstable against one.", "The hull is built from a list of measured and predicted phases of these elements, in the same method. Most of those were relaxed by a learned potential and then loosely by DFT, which in a few left the potential's cell as it was.", "In our tests the cohesive energies of 22 transition metals missed by 0.4 eV per atom on average, and a compound carries its elements' errors in proportion.", "The states at the Fermi level are averaged over about 0.1 eV.", "The formation energy is relative to hcp Y (ferromagnetic in r²SCAN, unlike the real metal; the moments lower that metal by about 40 meV per Y atom), ferromagnetic fcc Co (lower in r²SCAN than its usual form) and diamond Ge.", "r²SCAN puts the magnetic metals Cr, Fe and Co too low in energy beside many of their compounds, so one that has been made can seem unstable, most of all where that element is among its competing phases. In our tests, the formation energies of CoSb, Co₂P, Zr₂Co, HfCo₂, FeGe, FeSi and Cr₃Si lay about 0.1 to 0.2 eV per atom above measured ones, but those of Pt's alloys with Cr or Fe (CrPt₃, FePt, FePt₃ and Fe₃Pt) lay about as far below.", "r²SCAN can give a metal moments that are too large, or that the real one lacks, and can choose the wrong order."], "values": {"formation_energy_eV_per_atom": -0.327, "energy_above_hull_meV_per_atom": 129, "cohesive_energy_eV_per_atom": 4.71, "band_gap_eV": 0.0, "states_at_fermi_level_per_eV_per_atom": 0.47, "unenhanced_sommerfeld_coefficient_mJ_per_K2_per_mol_of_atoms": 1.12, "density_g_per_cm3": 7.19, "volume_Å3_per_atom": 16.44, "magnetic_order": "ferromagnetic", "kind_of_order_is_decided_in_this_method": true, "net_moment_μB_per_formula_unit": 3.53, "dimensions_of_bonding": 3, "is_polar": false, "nearest_neighbours_Å": {"Co–Co": 2.45, "Co–Ge": 2.65, "Y–Co": 3.01}, "neighbours": {"Y": "9 Co (6 at 3.01 and 3 at 3.09 Å), 3 Ge at 3.03 Å and 4 Y (1 at 3.10 and 3 at 3.20 Å)", "Co": "4 Co (2 at 2.45 and 2 at 2.70 Å), 2 Ge at 2.65 Å and 6 Y (4 at 3.01 and 2 at 3.09 Å) [icosahedron]", "Ge": "6 Co at 2.65 Å and 6 Y at 3.03 Å [icosahedron]"}, "lowest_mixture_of_other_formulas": [{"formula": "Y4Ge3", "space_group": "I-43d", "share_of_atoms": 0.389, "formation_energy_eV_per_atom": -1.013, "structure_is_by_analogy": true}, {"formula": "Y3Co8", "space_group": "Im-3m", "share_of_atoms": 0.318, "formation_energy_eV_per_atom": -0.14, "structure_is_by_analogy": true}, {"formula": "YCo11", "space_group": "I4_1/amd", "share_of_atoms": 0.293, "formation_energy_eV_per_atom": -0.06, "structure_is_from": "our own calculations"}], "energy_above_that_mixture_meV_per_atom": 129}, "structure": {"cell": {"a": 5.149, "c": 8.592}, "sites": [["Y", "4f", "1/3", "2/3", 0.0694], ["Co", "6h", 0.8252, 0.6504, 0.25], ["Ge", "2a", 0, 0, 0]], "relaxed_in": "r²SCAN", "before_relaxation": {"source": "a calculated one from the Alexandria database", "space_group": "P6_3/mmc", "cell": {"a": 5.258, "c": 7.941}, "sites": [["Y", "4f", "1/3", "2/3", 0.0633], ["Co", "6h", 0.8276, 0.6552, 0.25], ["Ge", "2a", 0, 0, 0]]}}, "notes_on_the_results": {"notes": ["Another structure of this formula, one built by analogy with a form of Y₂Rh₃Ge, in space group R-3m, lies 36 meV per atom above the crystal."]}, "run_times": {"relaxation_and_ground_state": ["The learned potential PET-OMat, first guess at the structure, which DFT may not use (12 atoms): 7 s on 4 vCPUs (AMD EPYC).", "r²SCAN single point, 10 runs (12 atoms): from 8 s (196 k-points, light settings) to 47 s (196 k-points, spin-polarised, light settings) on 4 vCPUs (AMD EPYC), summing to 3.1 min.", "r²SCAN single point, 12 runs (spin-polarised): from 9 s (24 atoms, 98 k-points, light settings) to 70 s (24 atoms, 96 k-points, light settings) on 16 vCPUs, summing to 5.8 min.", "r²SCAN relaxation, 5 runs (spin-polarised): from 9 s (12 atoms, 245 k-points, 2 steps) to 76 s (12 atoms, 500 k-points, 5 steps) on 16 vCPUs (AMD EPYC), summing to 3.1 min.", "r²SCAN single point with band energies (12 atoms, 600 k-points, bands at 125 k-points, spin-polarised): 25 s on 16 vCPUs (AMD EPYC).", "Together these used 2.7 vCPU-hours."]}}